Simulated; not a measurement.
{"about": "The threshold displacement energy is the least kinetic energy that one atom of a crystal has to be given for a defect to be left behind. It decides which ions and electrons damage the crystal in plasma etching, ion implantation and electron microscopy, and it depends strongly on the direction of the kick.", "case": "C, bonded to 4 C, in C (diamond structure), kicked in one direction (random direction 2, along [−1 0.19 0], 47° from pointing at a bonded neighbour)", "series": ["Displacing C, bonded to 4 C, in C (diamond structure), as the kick's direction (indexed in cubic axes) changes", "Displacing an atom A, bonded to 4 A, in crystals A of the diamond structure, with the kick's direction fixed (random direction 2, along [−1 0.19 0], 47° from pointing at a bonded neighbour), as the crystal changes"], "method": "Born–Oppenheimer molecular dynamics in r²SCAN, in VASP (plane waves to 400 eV, the PAW files C_GW_new, the Γ point alone, no spin, and Gaussian smearing of 0.1 eV), in a cell of 184 atoms at the lattice constants of r²SCAN. One atom of the relaxed crystal is given the kick, and our own velocity Verlet integrator moves the atoms on VASP's forces. Friction on the half of the atoms that lie farthest from the kick stands in for the rest of the crystal. A trajectory ends once every atom is back on a site of its own element, though not necessarily its first one, or once the damage has stopped changing. What is left is then relaxed, and counts as damage if an atom is still out of place and the cell lies over 0.5 eV above the perfect one. The kick is raised in strides of 20%, or more while no atom gets far, and the first stride that leaves damage is halved. Where an atom first went over 1.8 bonds and came back, at under two thirds of the threshold, the kicks 9.5% on either side are tried too.", "limits": "The nuclei are classical and start at rest, with no thermal or zero-point motion, which would blur the threshold. The electrons stay in their lowest state without spin, so excited states and doping play no part. The cell as a whole is neutral, though a vacancy and an interstitial in it can take opposite charges. Damage counts as lasting if it's still there at the end, however small the barrier to its healing, so much of it may not survive at room temperature. A stronger kick doesn't always leave more damage, and a narrow window of damage can be missed between the kicks that were tried, or below them.", "tests_of_the_method": "The cell's size, the friction and the rules for ending a trajectory were tested without DFT, on 180 thresholds in eight classical models of Si, diamond, SiC, GaN, CdTe, quartz and MgO, against longer runs in cells of about 4,000 atoms with no friction, and with the damage relaxed in both. Of the thresholds for any damage, 60% were the same and 86% within 20%, but 8% differed by over a factor of 1.5, and those for a vacancy and an interstitial did about as well. In the same models a search in steps of 9.5% found a lower window of damage in a tenth of the cases, a median 30% lower. The PAW files' errors at short range are from two free atoms' energy in r²SCAN, in VASP at 400 eV, less that with all electrons, in PySCF. Of 24 relaxed vacancy–interstitial pairs that were drawn at random (in Al2O3, AlN, GaAs, Ge, MgO, Si3N4, SiC, SiGe, SiO2), and run for 0.5 ps at about 250 K, 24 lasted. ", "lab_check": "In tetrahedral semiconductors this method passed its check against measurements. It sets r²SCAN's least threshold for a vacancy and an interstitial, over 10 to 16 directions, against one study's least threshold for each atom, as measured by irradiation with electrons: Si in Si, 10.4 against 12.9 eV (−19%, Loferski and Rappaport, Phys. Rev. 111, 432 (1958)); Ge in Ge, 9.52 against 14.5 eV (−34%, Loferski and Rappaport, Phys. Rev. 111, 432 (1958)); C in diamond, 31.1 against 35 eV (−11%, Phys. Rev. B 14, 3690 (1976)); C in SiC (3C), 18 against 21 eV (−14%, Limoge, C. R. Physique 9, 370 (2008)); As in GaAs, 10.4 against 10 eV (+4%, Barry et al., IEEE Trans. Nucl. Sci. 37, 1726 (1990)); P in InP, 10.4 against 8 eV (+30%, Massarani and Bourgoin, Phys. Rev. B 34, 2470 (1986)); Ga in GaN, 23.7 against 19 eV (+25%, IEEE Trans. Nucl. Sci. (2002)). The median error is 19%, against a pass mark of 25%. Of the 13 pairs whose measured values differ by a factor of 1.5 or more, 11 are in the right order, against a mark of 80%, and the error in their log ratios is 32% of those ratios' size, against a mark of 50%. Our rule for an empty site was changed after InP's first results had been seen. That is 7 of the 14 atoms that were planned, and the rest were left out for their cost and their little use in chips. Indium in InP wasn't among them, as its two measurements disagree (3 to 4 eV, and 6.7), but our 10.4 eV is at least 55% over both, and with 6.7 the pairs' order would just miss its mark. Our damage may be among any element and has to last only a picosecond or less, whereas a measurement is put down to one element, and sees only defects that last far longer.", "crystal_in_r²SCAN": {"name": "C (diamond structure)", "axes_in_which_directions_are_indexed_Å": {"a": [3.558, 0.0, 0.0], "b": [0.0, 3.558, 0.0], "c": [0.0, 0.0, 3.558]}, "volume_per_atom_Å³": 5.63, "masses_Da": {"C": 12.01}, "shortest_distance_between_the_supercell's_images_Å": 11.0, "the_struck_atom's_bonds_Å": {"C": [1.54, 1.54, 1.54, 1.54]}, "the_struck_atom's_Bader_charge": 0.0, "mean_Bader_charges": {"C": 0.0}}, "direction": {"name": "random direction 2, along [−1 0.19 0], 47° from pointing at a bonded neighbour", "unit_vector": [-0.982, 0.189, 0.0], "atoms_near_its_line": [{"element": "C", "ahead_Å": 0.7, "aside_Å": 1.37}, {"element": "C", "ahead_Å": 1.04, "aside_Å": 1.13}, {"element": "C", "ahead_Å": 2.08, "aside_Å": 1.41}, {"element": "C", "ahead_Å": 2.79, "aside_Å": 0.96}, {"element": "C", "ahead_Å": 3.49, "aside_Å": 0.67}, {"element": "C", "ahead_Å": 4.54, "aside_Å": 0.89}]}, "threshold_displacement_energy_in_r²SCAN": {"for_any_lasting_damage": {"eV": 34.2, "between_eV": [32.6, 35.7]}, "for_a_vacancy_and_an_interstitial": {"eV": 34.2, "between_eV": [32.6, 35.7]}, "about": "Each is the middle of the two kicks that it lies between. The second needs an empty site: one that is left over when as many sites as possible are each given an atom of their own, within 0.8 of their shortest bond, or 0.65 for an atom of another element that has a nearer site. The second is usually sought up to three times the first, or 153 eV. The first also counts switched bonds and swapped atoms, if they cost over 0.5 eV. Either counts damage among any of the crystal's elements, and not only the struck one."}, "kicks_tried_in_r²SCAN": [{"kick_eV": 11.9, "outcome": "no damage: the crystal healed", "farthest_move_of_the_struck_atom_Å": 0.85, "most_kinetic_energy_of_another_atom_eV": 1.3, "fs": 39, "steps": 26, "drift_in_energy_as_percent_of_the_kick": 1.4}, {"kick_eV": 17.2, "outcome": "no damage: the crystal healed", "farthest_move_of_the_struck_atom_Å": 1.16, "most_kinetic_energy_of_another_atom_eV": 2.2, "fs": 43, "steps": 33, "drift_in_energy_as_percent_of_the_kick": 0.8}, {"kick_eV": 20.6, "outcome": "no damage: the crystal healed", "farthest_move_of_the_struck_atom_Å": 1.48, "most_kinetic_energy_of_another_atom_eV": 3.9, "fs": 69, "steps": 49, "drift_in_energy_as_percent_of_the_kick": 0.7}, {"kick_eV": 24.8, "outcome": "no damage: the crystal healed", "farthest_move_of_the_struck_atom_Å": 1.78, "most_kinetic_energy_of_another_atom_eV": 4.1, "fs": 65, "steps": 50, "drift_in_energy_as_percent_of_the_kick": 0.7}, {"kick_eV": 29.7, "outcome": "no damage: the crystal healed", "farthest_move_of_the_struck_atom_Å": 1.98, "most_kinetic_energy_of_another_atom_eV": 4.2, "fs": 60, "steps": 51, "drift_in_energy_as_percent_of_the_kick": 0.4}, {"kick_eV": 32.6, "outcome": "no damage: the crystal healed", "farthest_move_of_the_struck_atom_Å": 2.1, "most_kinetic_energy_of_another_atom_eV": 4.4, "fs": 62, "steps": 59, "drift_in_energy_as_percent_of_the_kick": -0.2}, {"kick_eV": 35.7, "outcome": "damage (empty sites: 1 C; atoms between sites or sharing one: 2 C)", "farthest_move_of_the_struck_atom_Å": 3.14, "most_kinetic_energy_of_another_atom_eV": 4.1, "stored_energy_eV": 18.77, "fs": 153, "steps": 87, "drift_in_energy_as_percent_of_the_kick": 2.0}], "course_of_the_weakest_damaging_kick_in_r²SCAN": {"kick_eV": 35.7, "columns": ["fs", "the struck atom's distance from its site, Å", "its kinetic energy, eV", "the cell's potential energy, eV"], "rows": [[2.41, 0.56, 29.27, 6.37], [3.47, 0.78, 24.73, 10.62], [5.24, 1.11, 19.16, 15.24], [7.22, 1.44, 15.79, 17.87], [11.22, 1.97, 6.42, 26.15], [16.85, 2.28, 0.69, 27.27], [25.63, 2.51, 2.4, 27.09], [36.48, 2.91, 0.88, 26.91], [54.87, 3.0, 0.43, 28.27], [81.53, 2.4, 0.72, 26.23], [122.29, 2.49, 0.12, 26.79]], "highest_potential_energy": {"eV": 28.88, "as_percent_of_the_kick": 81, "fs": 19.9, "the_struck_atom's_distance_from_its_site_Å": 2.35}, "most_kinetic_energy_of_another_atom": {"element": "C", "eV": 4.09, "fs": 15.5}, "closest_approaches_Å": {"C–C": 1.13}, "error_of_the_PAW_files_for_two_free_atoms_that_close_as_percent_of_the_kick": {"C–C": 0.1}}, "what_it_leaves_in_r²SCAN": {"kick_eV": 35.7, "the_struck_atom_ends": "sharing a site of C with an atom of C, 2.6 Å from its start", "empty_sites": [{"element": "C", "from_the_struck_atom's_site_Å": 0.0}], "atoms_out_of_place": 2, "those_atoms": [{"atom": "the struck C (number 0)", "moved_Å": 2.55, "nearest_site": "C", "from_that_site_Å": 0.68, "from_the_nearest_empty_site_or_its_periodic_image_Å": 2.55, "shares_that_site_with_number": 17, "neighbours_Å": [["C", 1.29], ["C", 1.41], ["C", 1.45]]}, {"atom": "another C (number 17)", "moved_Å": 0.65, "nearest_site": "C", "from_that_site_Å": 0.65, "from_the_nearest_empty_site_or_its_periodic_image_Å": 3.21, "shares_that_site_with_number": 0, "neighbours_Å": [["C", 1.29], ["C", 1.39], ["C", 1.41]]}], "atoms_that_took_a_like_atom's_site": 0, "stored_energy_eV": 18.77, "stored_as_percent_of_the_kick": 53}, "energies_by_method": {"about": "Single points in VASP, without spin, on the r²SCAN structures from the kick of 35.7 eV, each less the perfect cell's energy in the same method. They show how far the methods agree on the energies behind the threshold, and aren't thresholds themselves.", "potential_energy_of_its_highest_frame": {"r²SCAN": {"eV": 28.88}, "PBEsol": {"eV": 27.41, "percent_over_r²SCAN": -5.1}, "RPBE": {"eV": 27.87, "percent_over_r²SCAN": -3.5}, "HSE06": {"eV": 29.75, "percent_over_r²SCAN": 3.0}, "with_other_settings": {"r²SCAN on four k-points": {"eV": 29.03, "percent_over_r²SCAN": 0.5}}, "the_methods_agree_on_its_sign": true}, "energy_stored_in_the_relaxed_damage": {"r²SCAN": {"eV": 18.77}, "PBEsol": {"eV": 17.88, "percent_over_r²SCAN": -4.7}, "RPBE": {"eV": 18.24, "percent_over_r²SCAN": -2.9}, "HSE06": {"eV": 19.54, "percent_over_r²SCAN": 4.1}, "with_other_settings": {"r²SCAN on four k-points": {"eV": 19.0, "percent_over_r²SCAN": 1.2}}, "the_methods_agree_on_its_sign": true}, "spin": "In r²SCAN, from parallel moments on the atoms around the damage, spin lowers its energy by 0.68 eV (4%), with a net moment of 2.0 μB."}, "projectiles_from_r²SCAN's_threshold_for_any_damage": {"about": "The least energy with which each could hand a free atom of this element 34.2 eV, in one head-on collision. These aren't a real ion's thresholds: it loses energy on its way in and pushes on several atoms at once, but in a compound can hand on more by way of another element's atom.", "ions_eV": {"H": 120.0, "He": 45.6, "B": 34.3, "F": 36.0, "Ar": 48.1, "As": 71.8, "Xe": 111.0}, "electron_keV": 162.0}, "structures": {"about": "Lengths are in Å, positions are Cartesian, and atoms are counted from 0.", "primitive_cell": {"symbols": ["C", "C"], "cell": [[0.0, 1.7788, 1.7788], [1.7788, 0.0, 1.7788], [1.7788, 1.7788, 0.0]], "positions": [[2.6682, 2.6682, 2.6682], [0.0, 0.0, 0.0]]}, "struck_atom_of_the_primitive_cell": 0, "supercell_in_primitive_vectors": [[-5, 2, 3], [3, 3, -2], [-4, 2, -2]], "struck_atom_of_the_supercell": {"number": 0, "starts_at": [11.562, -9.783, -4.447]}, "supercell_after_the_kick_of_35.7_eV": {"symbols": ["C", "C", "C", "C", "C", "C", "C", "C", "C", "C", "C", "C", "C", "C", "C", "C", "C", "C", "C", "C", "C", "C", "C", "C", "C", "C", "C", "C", "C", "C", "C", "C", "C", "C", "C", "C", "C", "C", "C", "C", "C", "C", "C", "C", "C", "C", "C", "C", "C", "C", "C", "C", "C", "C", "C", "C", "C", "C", "C", "C", "C", "C", "C", "C", "C", "C", "C", "C", "C", "C", "C", "C", "C", "C", "C", "C", "C", "C", "C", "C", "C", "C", "C", "C", "C", "C", "C", "C", "C", "C", "C", "C", "C", "C", "C", "C", "C", "C", "C", "C", "C", "C", "C", "C", "C", "C", "C", "C", "C", "C", "C", "C", "C", "C", "C", "C", "C", "C", "C", "C", "C", "C", "C", "C", "C", "C", "C", "C", "C", "C", "C", "C", "C", "C", "C", "C", "C", "C", "C", "C", "C", "C", "C", "C", "C", "C", "C", "C", "C", "C", "C", "C", "C", "C", "C", "C", "C", "C", "C", "C", "C", "C", "C", "C", "C", "C", "C", "C", "C", "C", "C", "C", "C", "C", "C", "C", "C", "C", "C", "C", "C", "C", "C", "C"], "cell": [[8.894, -3.5576, -5.3364], [1.7788, 1.7788, 10.6728], [0.0, -10.6728, -3.5576]], "positions": [[9.14, -9.04, -4.17], [8.9, -12.48, -7.14], [9.71, -9.9, -2.38], [7.12, -12.46, -5.35], [11.53, -8.09, -2.72], [8.89, -10.75, -5.45], [11.58, -9.79, -0.85], [8.87, -12.47, -3.55], [7.96, -7.94, -2.48], [5.34, -10.67, -5.34], [9.78, -6.24, -2.67], [7.12, -8.9, -5.39], [11.56, -4.45, -2.67], [8.88, -7.07, -5.42], [9.79, -7.99, -0.84], [7.16, -10.66, -3.56], [11.56, -6.24, -0.9], [8.89, -8.88, -2.91], [11.57, -8.01, 0.9], [8.84, -10.76, -1.61], [6.2, -8.0, -0.84], [3.57, -10.67, -3.56], [8.01, -6.19, -0.84], [5.35, -8.9, -3.55], [9.78, -4.44, -0.89], [7.15, -7.13, -3.54], [11.56, -2.65, -0.89], [8.9, -5.35, -3.56], [8.0, -8.0, 0.9], [5.34, -10.67, -1.78], [9.78, -6.21, 0.9], [7.07, -8.89, -1.69], [11.56, -4.44, 0.88], [8.89, -7.06, -1.69], [9.78, -8.01, 2.65], [7.09, -10.68, 0.05], [11.57, -6.22, 2.64], [8.89, -8.9, 0.04], [11.59, -8.01, 4.38], [8.89, -10.69, 1.79], [4.45, -6.21, -0.88], [1.79, -8.9, -3.56], [6.23, -4.44, -0.89], [3.57, -7.12, -3.56], [7.99, -2.67, -0.89], [5.35, -5.34, -3.56], [9.73, -0.89, -0.88], [7.12, -3.57, -3.56], [4.43, -7.97, 0.9], [1.78, -10.67, -1.77], [6.22, -6.22, 0.9], [3.57, -8.88, -1.77], [8.0, -4.43, 0.9], [5.35, -7.11, -1.77], [9.78, -2.66, 0.89], [7.12, -5.33, -1.77], [11.52, -0.82, 0.86], [8.9, -3.56, -1.78], [6.22, -8.0, 2.67], [3.55, -10.67, 0.0], [8.0, -6.22, 2.66], [5.32, -8.89, 0.02], [9.78, -4.44, 2.66], [7.11, -7.1, 0.03], [11.56, -2.65, 2.65], [8.89, -5.31, 0.02], [8.0, -8.01, 4.42], [5.32, -10.67, 1.79], [9.78, -6.22, 4.4], [7.11, -8.9, 1.79], [11.57, -4.42, 4.4], [8.89, -7.11, 1.78], [9.81, -8.08, 6.04], [7.11, -10.67, 3.56], [11.64, -6.18, 5.97], [8.89, -8.91, 3.53], [4.44, -4.47, 0.88], [1.8, -7.11, -1.8], [6.22, -2.67, 0.89], [3.59, -5.33, -1.81], [8.0, -0.9, 0.92], [5.34, -3.56, -1.78], [4.45, -6.23, 2.66], [1.78, -8.87, 0.02], [6.22, -4.45, 2.67], [3.63, -7.11, -0.02], [8.0, -2.67, 2.68], [5.35, -5.33, 0.0], [9.77, -0.94, 2.74], [7.11, -3.56, 0.0], [6.23, -6.23, 4.45], [3.53, -8.85, 1.77], [8.01, -4.45, 4.45], [5.34, -7.11, 1.79], [9.78, -2.69, 4.46], [7.11, -5.33, 1.78], [11.57, -0.9, 4.46], [8.89, -3.55, 1.78], [8.03, -6.25, 6.23], [5.33, -8.89, 3.56], [9.8, -4.46, 6.23], [7.11, -7.12, 3.55], [11.57, -2.68, 6.23], [8.89, -5.33, 3.54], [2.67, -2.68, 0.88], [-0.01, -5.34, -1.82], [4.45, -0.89, 0.89], [1.79, -3.52, -1.83], [6.24, 0.9, 0.9], [3.56, -1.77, -1.78], [4.44, -2.68, 2.66], [1.75, -5.21, -0.24], [6.21, -0.89, 2.68], [3.57, -3.56, -0.02], [7.96, 0.87, 2.75], [5.34, -1.77, 0.0], [4.45, -4.46, 4.44], [1.55, -7.07, 1.85], [6.22, -2.67, 4.45], [3.63, -5.34, 1.79], [7.99, -0.9, 4.47], [5.34, -3.56, 1.78], [9.78, 0.88, 4.46], [7.1, -1.78, 1.79], [4.46, -6.23, 6.23], [1.76, -8.88, 3.55], [6.24, -4.45, 6.22], [3.55, -7.1, 3.55], [8.01, -2.68, 6.23], [5.35, -5.34, 3.56], [9.79, -0.91, 6.22], [7.11, -3.56, 3.56], [11.57, 0.88, 6.22], [8.89, -1.81, 3.6], [6.24, -6.22, 8.01], [3.56, -8.89, 5.33], [8.02, -4.45, 8.01], [5.34, -7.12, 5.34], [9.79, -2.67, 8.01], [7.13, -5.34, 5.34], [11.57, -0.88, 8.01], [8.9, -3.57, 5.35], [4.45, 0.9, 2.68], [1.78, -1.78, -0.01], [4.44, -0.89, 4.45], [1.77, -3.6, 1.74], [6.2, 0.89, 4.47], [3.56, -1.78, 1.77], [4.45, -2.67, 6.22], [1.79, -5.37, 3.64], [6.22, -0.89, 6.23], [3.55, -3.58, 3.54], [8.0, 0.88, 6.22], [5.33, -1.78, 3.56], [4.47, -4.45, 7.99], [1.78, -7.13, 5.37], [6.24, -2.67, 7.99], [3.57, -5.34, 5.35], [8.0, -0.89, 8.0], [5.34, -3.56, 5.33], [9.78, 0.84, 7.94], [7.11, -1.79, 5.35], [2.66, 2.71, 2.7], [0.0, -0.02, 0.0], [4.43, 0.91, 6.22], [1.78, -1.79, 3.55], [4.45, -0.87, 7.98], [1.78, -3.55, 5.36], [6.23, 0.89, 8.0], [3.56, -1.78, 5.33], [4.49, -2.65, 9.71], [1.78, -5.34, 7.12], [6.23, -0.88, 9.78], [3.57, -3.56, 7.11], [8.02, 0.89, 9.78], [5.34, -1.78, 7.1], [4.44, 2.67, 8.0], [1.78, 0.01, 5.33], [4.45, 0.89, 9.78], [1.78, -1.77, 7.1], [6.23, 2.67, 9.78], [3.55, 0.02, 7.1], [4.45, 2.67, 11.57], [1.78, 0.02, 8.87]]}}, "run_times": ["r²SCAN relaxation of the crystal's own cell in VASP (2 atoms): 37 s on 16 vCPUs (AMD EPYC).", "r²SCAN relaxation in VASP (184 atoms): 259 s on 32 vCPUs (AMD EPYC).", "a leg of a r²SCAN trajectory in VASP, 7 runs (184 atoms): 777 to 3,629 s each on 32 vCPUs (AMD EPYC, Intel Xeon).", "r²SCAN relaxation after a trajectory, in VASP (184 atoms): 682 s on 32 vCPUs (AMD EPYC).", "single points in VASP (r²SCAN, PBEsol, RPBE), 3 runs (184 atoms): 99 to 196 s each on 32 vCPUs (AMD EPYC, Intel Xeon).", "single point in VASP (r²SCAN), 4 runs (184 atoms): 162 to 457 s each on 32 vCPUs (AMD EPYC, Intel Xeon).", "single points in VASP (r²SCAN, HSE06), 3 runs (184 atoms): 513 to 1,253 s each on 32 vCPUs (AMD EPYC, Intel Xeon).", "r²SCAN single point in VASP, with Bader's charges by critic2 (184 atoms): 113 s on 32 vCPUs (AMD EPYC)."]}